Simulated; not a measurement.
{"formula": "La6RuIr2", "space_group": "P2_1/c", "property": "relaxed structure and formation energy", "method": {"name": "r²SCAN", "program": "our DFT code", "known_error": "On alloys and other crystals with few anions or none in our tests, it missed measured formation enthalpies by 0.05 eV per atom and volumes by 1.5% on average. Its competing phases and elements may have used any of our builds. Put on one zero, their energies agreed within 0.13 meV per atom in nine of ten, but about one magnetic run in fifty ended in another state."}, "notes": ["A learned potential took the relaxation's first steps, and DFT finished it. No distortion of lower symmetry was looked for, except any that an order of spins or orbitals brings, so the crystal may be unstable against one.", "The values with spin–orbit coupling rest on a further run, with no atom moved. All the others leave it out. In our tests on six compounds, our DFT code and VASP differed by 0.01 eV per atom on average in the coupling's effect on the formation energy.", "The hull is built from a list of measured and predicted phases of these elements, in the same method. Most of those were relaxed by a learned potential and then loosely by DFT, which in a few left the potential's cell as it was.", "In our tests the cohesive energies of 22 transition metals missed by 0.4 eV per atom on average, and a compound carries its elements' errors in proportion.", "The states at the Fermi level are averaged over about 0.1 eV.", "A label such as La1 counts that element's sites, in the structure's order.", "The formation energy is relative to double hcp La, hcp Ru and fcc Ir.", "Our list of phases has no other structure of this formula, so none was compared."], "structure": {"cell": {"a": 7.048, "b": 7.403, "c": 12.289, "beta": 120.03}, "sites": [["La", "4e", 0.0671, 0.0781, 0.2394], ["La", "4e", 0.2756, 0.6886, 0.0929], ["La", "4e", 0.3818, 0.1806, 0.0618], ["Ru", "2a", 0, 0, 0], ["Ir", "4e", 0.3269, 0.1004, 0.7863]], "relaxed_in": "r²SCAN", "before_relaxation": {"source": "a calculated one from the Alexandria database", "space_group": "P2_1/c", "cell": {"a": 6.995, "b": 7.467, "c": 12.164, "beta": 120.26}, "sites": [["La", "4e", 0.0752, 0.0664, 0.245], ["La", "4e", 0.2644, 0.6845, 0.0863], ["La", "4e", 0.3881, 0.1801, 0.0639], ["Ru", "2a", 0, 0, 0], ["Ir", "4e", 0.3272, 0.1073, 0.7824]]}}, "values": {"formation_energy_eV_per_atom": -0.523, "energy_above_hull_meV_per_atom": 40, "cohesive_energy_eV_per_atom": 5.43, "band_gap_eV": 0.0, "states_at_fermi_level_per_eV_per_atom": 0.85, "unenhanced_sommerfeld_coefficient_mJ_per_K2_per_mol_of_atoms": 2.0, "density_g_per_cm3": 7.89, "volume_Å3_per_atom": 30.84, "magnetic_order": "none", "formation_energy_with_spin_orbit_eV_per_atom": -0.505, "band_gap_with_spin_orbit_eV": 0.0, "states_at_fermi_level_with_spin_orbit_per_eV_per_atom": 0.84, "dimensions_of_bonding": 3, "is_polar": false, "nearest_neighbours_Å": {"La–Ru": 2.75, "La–Ir": 2.86}, "neighbours": {"La1": "1 Ru at 2.80 Å, 2 Ir at 2.88 and 2.95 Å and 9 La at 3.86 to 4.10 Å", "La2": "1 Ru at 2.86 Å, 2 Ir at 2.89 and 3.08 Å and 9 La at 3.69 to 4.15 Å", "La3": "1 Ru at 2.75 Å, 3 Ir (1 at 2.86, 1 at 3.26 and 1 at 3.39 Å) and 8 La at 3.69 to 3.96 Å", "Ru": "6 La (2 at 2.75, 2 at 2.80 and 2 at 2.86 Å) [octahedron, angles 85 to 95°]", "Ir": "7 La at 2.86 to 3.39 Å"}, "lowest_mixture_of_other_formulas": [{"formula": "La2Ir", "space_group": "Pnma", "share_of_atoms": 0.667, "formation_energy_eV_per_atom": -0.685, "structure_is_from": "Alexandria"}, {"formula": "La2Ru", "space_group": "Pnma", "share_of_atoms": 0.333, "formation_energy_eV_per_atom": -0.319, "structure_is_from": "OQMD"}], "energy_above_that_mixture_meV_per_atom": 40}, "notes_on_the_results": {"notes": ["No lower state came from starting with parallel or opposed spins."]}, "run_times": {"relaxation_and_ground_state": ["The learned potential PET-MAD, first guess at the structure, which DFT may not use (18 atoms): 13 s on 4 vCPUs (AMD EPYC).", "Our DFT code, r²SCAN single point (18 atoms, 24 k-points, spin-polarised): 2.5 min on 4 vCPUs (Intel Xeon).", "Our DFT code, r²SCAN single point, 22 runs (18 atoms): from 18 s to 77 s (both of those: 60 k-points, spin-polarised, light settings) on 16 vCPUs, summing to 16 min.", "Our DFT code, r²SCAN relaxation (18 atoms, 72 k-points, 7 steps): 64 s on 16 vCPUs (Intel Xeon).", "Our DFT code, r²SCAN single point with band energies (18 atoms, 90 k-points, bands at 159 k-points): 46 s on 16 vCPUs (AMD EPYC).", "Our DFT code, r²SCAN single point with density of states (18 atoms, 36 k-points, 288-point k-mesh for the density of states): 38 s on 16 vCPUs (Intel Xeon).", "Our DFT code, r²SCAN+SOC single point with density of states (18 atoms, 36 k-points, 288-point k-mesh for the density of states): 1.9 min on 16 vCPUs (AMD EPYC).", "Together these used 5.6 vCPU-hours."]}}